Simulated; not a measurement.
{"formula": "LaMgIr", "space_group": "Pnma", "property": "plasma frequency and Fermi velocity", "method": {"name": "r²SCAN", "program": "The DFT code and BoltzTraP2 26.3.1", "known_error": "In our tests on 28 metals, its plasma frequencies missed the measured ones by 13% in the median and were mostly too high, most of all in the magnets Fe and FeSn, at 1.7 and 2.6 times the measured."}, "notes": ["BoltzTraP2 interpolated the bands from 360 irreducible k-points. The sums over the Fermi surface are at 300 K, without spin–orbit coupling. The plasma frequency is Drude's, unscreened. All electrons are taken to have one mean free path λ, which isn't calculated. Correlations that make electrons heavier are left out."], "structure": {"cell": {"a": 7.289, "b": 4.203, "c": 8.774}, "sites": [["La", "4c", 0.0345, 0.25, 0.1797], ["Mg", "4c", 0.132, 0.25, 0.556], ["Ir", "4c", 0.2556, 0.25, 0.8712]], "relaxed_in": "r²SCAN", "starting_structure": "a calculated one from the Open Quantum Materials Database"}, "values": {"plasma_frequency_eV": 3.28, "rms_fermi_velocity_1e5_m_per_s": 4.32, "resistivity_times_mean_free_path_1e-16_ohm_m2": 21.8, "lowest_plasma_frequency_eV": 2.85, "highest_plasma_frequency_eV": 3.56, "resistivity_times_mean_free_path_along_best_axis_1e-16_ohm_m2": 17.1, "resistivity_times_mean_free_path_along_worst_axis_1e-16_ohm_m2": 30.3}, "ground_state": {"method": "r²SCAN", "program": "dft", "energy_above_hull_meV_per_atom": 0, "magnetic_order": "none"}, "notes_on_the_results": {"notes": ["The plasma frequency is 3.56 eV along b, 3.38 along a and 2.85 along c, with a root mean square of 3.28. On their own k-mesh, these sums have 0.49 states per eV and atom at the Fermi level.", "The resistivity times λ is 17.1 × 10⁻¹⁶ Ω m² along b, 21.7 along a and 30.3 along c, with a harmonic mean of 21.8."]}, "run_times": {"this_property": ["r²SCAN single point with band energies, 5 runs (12 atoms, 168 k-points): from 7 s (bands at 60 k-points) to 30 s (bands at 360 k-points) on 16 vCPUs (AMD EPYC), summing to 1.7 min.", "BoltzTraP2, band interpolation and Boltzmann transport, 3 runs (12 atoms, 6 bands): from 5 s (60 irreducible k-points) to 6 s (360 irreducible k-points) on 4 vCPUs (AMD EPYC), summing to 17 s.", "Together these used 28 vCPU-minutes."]}}